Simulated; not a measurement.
{"property": "capture of carriers at a defect's level", "host": "monoclinic HfO₂", "formula": "HfO2", "space_group": "P2_1/c", "defect": "La on a site of Hf next to Mg on a site of Hf", "symbol": "La_Hf–Mg_Hf", "level": "(0/-1)", "method": "Every value is calculated by DFT, and not measured, in our plane-wave PAW DFT code. Each is under its method's name: the screened hybrid HSE06; DD-r²SCAN, which is r²SCAN with a share of 1/ε∞ = 0.22 of unscreened exact exchange; the middle-range hybrid HISS; or plain r²SCAN, whose gap is too narrow. The cell has 144 sites, on r²SCAN's lattice, with one mean-value k-point and smooth cutoffs centred on 510 eV (HSE06 and HISS) and 540 eV (DD-r²SCAN and r²SCAN). Each charge's start came from a search of many sites, shapes and spins in r²SCAN and HSE06, on an earlier build. HSE06 relaxed those starts. To find two states that a downhill path joins, one charge's structure is then given the other charge and relaxed. Each method relaxed both states at those spins, and followed each along the line through the minima, with closed shells kept unpolarised. Lower electronic states were searched for at both minima's structures, and not at the other points. The points take a looser SCF tolerance than the default, which moved a test's energy by under 0.2 meV. Where the carrier leaves its orbital on the defect, the difference of the two curves is extended as a straight line. Levels have Kumagai and Oba's correction (Phys. Rev. B 89, 195205), and count from that method's own band edges. The ions beyond the cell are added, as a second vibration that a point charge displaces, to the relaxation energies, Huang–Rhys factors, light, barriers and cross-sections. Cross-sections follow Alkauskas, Yan and Van de Walle (Phys. Rev. B 90, 075202), on each method's anharmonic curves. All take HSE06's electron–phonon coupling with the bands within 26 meV of the edge, uncorrected for the cell's charge, and a point charge's Sommerfeld factor at HSE06's harmonic mean mass. That analysis is by our own code. There is no spin–orbit coupling, dispersion term, vibrational entropy or narrowing of the gap by vibrations.", "lab_check": {"result": "This kind missed most of the marks that were set before it was compared with measurements. Only its levels passed. The figures are HSE06's, mostly for Si, Ge and GaN, and no gate oxide or silicon nitride was checked.", "levels": "Passed in HSE06 and DD-r²SCAN, and missed in the other two. 55 of 57 were found, and missed by 0.13 eV on average (10% of the gap), and by up to 0.67. DD-r²SCAN's missed by 0.13, HISS's by 0.18 and r²SCAN's by 0.28. Differences within a host missed by 0.14 eV, which is 90% of their mean size, though those over 0.2 eV had the right sign in 93% of pairs. The only three in oxides (Ga₂O₃ and ZnO) were all about 0.4 eV too shallow (34 to 71% of their depth). HSE06's gaps of GaN and AlN are 8% too narrow, and the other hybrids' 5 to 16% too wide. Oxides' gaps may be further off.", "relaxation_energies": "Missed. 20 were too large by 0.17 eV on average (53% of the measured mean), as an offset and not a factor, and the other hybrids' were larger still. In GaN about 0.07 eV of that comes from how the measured ones are defined. Changes within a host were good to 28%, and those over 0.1 eV had the right sign in 96% of pairs. Ten phonon energies were 37% too low, largely as they leave out the ions beyond the cell.", "light": "Missed. All 16 energies were too low, by 0.45 eV on average (17%; DD-r²SCAN's missed by 12% and HISS's by 11%) and by up to 1.3 in ZnO, though changes over 0.2 eV within a host all had the right sign. Ten widths in GaN were within 11% on average, but their order was unreliable.", "cross_sections": "Missed badly. 30 of 44 got a value. The 16 that release under three times their relaxation energy were off by a median factor of 10, and by up to 10⁵. The other 14 were off by a median factor of about 6,000, and by up to 10¹⁰ or more, nearly all too low, as were all 7 at attractive centres.", "barriers": "Missed. The cross-sections' own had a value for only 11, which missed by 0.02 eV on average, or as much as their size. Of the 16 classical barriers on the curves, 8 were under 0.1 eV, and the rest were 0.12 to 2.3 eV. So a high barrier or a small cross-section here doesn't show that the real capture is slow."}, "known_error": "A random sample, of 69 levels of 25 defects, was repeated in HSE06 in a cell about twice as large, at one k-point. In gaps over 2 eV the levels moved by 0.3% of the gap on average, the relaxation energies by 1.5% of their mean and the barriers by 5% of theirs. In narrower gaps those were 1.3%, 7% and 27%, the last mostly in a few cases. Cross-sections typically moved under twofold, but at worst by over 10⁵ (in Ge). By the later, fuller set of those repeats, about one in nine distances between the minima, and one in seven Huang–Rhys factors, moved by 10% or more. Searching 26 crossings in all coordinates changed their barriers by about 20% of their mean, and lowered 5 by over 0.1 eV. In a small cell, VASP's HSE06 repeated 172 sums of the two relaxation energies to 0.3% of their mean in the wider gaps, and to 0.5% in the narrower. In one more it ended in another electronic state, and was 55% higher. A barrier that rests on an extended curve is rough. Searching 61 defects again, with three times the random moves, found a lower state at 7 of their 183 stable charges (4%).", "definitions": "Q is the mass-weighted distance along the straight line from the higher charge's minimum (x = 0) to the lower's (x = 1). A charge's relaxation energy is its energy at the other's structure above its own minimum. Its phonon energy is from the cell's curvature along Q about that minimum, and its Huang–Rhys factor counts the phonons in its relaxation. A barrier on the curves is the least classical energy at which the two states meet, with the carrier at its band's edge. Tunnelling or a crossing off the line can make a real activation energy far lower, and a repulsive centre's field adds to it. Marcus's is (released − λ)²/4λ, for the mean relaxation energy λ, where the two are within twofold. A capture is inverted if it releases more than the final charge's relaxation energy. Light's energies are vertical ones, between the level and that band's edge. They're given where they lie in the gap and both charges keep the carrier on the defect, and don't show that it glows. A width is at half height, for a Gaussian. It takes one vibration along the line for all those in the cell, and so is narrower than they would give wherever soft and stiff ones both take part. A cross-section is for direct capture by many phonons alone, into one final structure, and is the coefficient over √(3kT/m), with the density-of-states mass. It leaves out capture through excited or hydrogen-like states, other vibrations, Auger capture and light, so a real one can be far larger. The carrier is taken to be in its band, though many oxides trap holes by themselves. A host's atom between the sites, with an empty site beside it, has sometimes just swung aside by about 1 Å, with its bonds whole. A small v is a vacancy.", "notes_with_values_in_HSE06_unless_they_name_another_method": ["In this host HSE06 traps a hole with no defect, about 0.11 eV from its band's edge. So a defect binds one only by as much as its level is deeper than that.", "Some of these results are doubtful; see the notes after them."], "band_gap_eV": {"HSE06": 5.72, "DD-r²SCAN": 6.58, "HISS": 6.58, "r²SCAN": 4.59}, "level_above_valence_band_eV": {"HSE06": 1.26, "DD-r²SCAN": 1.65, "HISS": 1.74, "r²SCAN": 0.49}, "distance_between_the_minima_u½Å": {"HSE06": 3.92, "DD-r²SCAN": 3.95, "HISS": 4.03, "r²SCAN": 3.44}, "longest_move_of_an_atom_Å": {"HSE06": 0.47, "DD-r²SCAN": 0.47, "HISS": 0.49, "r²SCAN": 0.4}, "part_of_each_relaxation_energy_from_ions_beyond_the_cell_eV": 0.28, "states": [{"charge": 0, "net_spin_μB": 1, "structure_in_HSE06": "One O lies between the sites, with 1 O at 1.30 Å, 1 Mg at 2.07 Å and 1 La at 2.83 Å. One La lies on a 7-fold site of Hf, with 7 O at 2.20 to 2.83 Å. One Mg lies 0.42 Å from a 7-fold site of Hf, with 7 O at 2.02 to 2.39 Å. A 3-fold site of O is empty, 1.28 Å from the O, 1.99 Å from the La and 2.36 Å from the Mg.", "relaxation_is_a_rough_one_from_an_extended_curve_in": "HSE06, DD-r²SCAN and r²SCAN", "relaxation_energy_eV": {"HSE06": 1.41, "DD-r²SCAN": 1.52, "HISS": 1.67, "r²SCAN": 0.93}, "phonon_energy_meV": {"HSE06": 26, "DD-r²SCAN": 27, "HISS": 27, "r²SCAN": 24}, "Huang_Rhys_factor": {"HSE06": 46.0, "DD-r²SCAN": 49.0, "HISS": 54.0, "r²SCAN": 30.0}}, {"charge": -1, "net_spin_μB": 0, "structure_in_HSE06": "One La lies on a 7-fold site of Hf, with 7 O at 2.21 to 2.51 Å. One Mg lies on a 7-fold site of Hf, with 7 O at 2.07 to 2.27 Å. Those two atoms are 3.94 Å apart. Of the host's other atoms, these have drawn together: O–O from 2.83 to 1.46 Å.", "relaxation_energy_eV": {"HSE06": 1.57, "DD-r²SCAN": 1.62, "HISS": 1.71, "r²SCAN": 1.27}, "phonon_energy_meV": {"HSE06": 30, "DD-r²SCAN": 30, "HISS": 31, "r²SCAN": 28}, "Huang_Rhys_factor": {"HSE06": 46.0, "DD-r²SCAN": 48.0, "HISS": 49.0, "r²SCAN": 38.0}}], "electron_capture": {"reaction": "La_Hf–Mg_Hf(0) + e⁻ → La_Hf–Mg_Hf(-1)", "centre": "neutral", "energy_released_eV": {"HSE06": 4.46, "DD-r²SCAN": 4.93, "HISS": 4.83, "r²SCAN": 4.1}, "barrier_on_the_curves_eV": {"DD-r²SCAN": "over 2.5", "HISS": "over 2.5"}, "Marcus's_barrier_eV": {"HSE06": 1.49, "DD-r²SCAN": 1.8, "HISS": 1.46, "r²SCAN": 2.05}, "emitted_light_eV": {"HSE06": 2.89, "DD-r²SCAN": 3.3, "HISS": 3.12, "r²SCAN": 2.83}, "its_width_at_0_K_eV": {"HSE06": 0.54, "DD-r²SCAN": 0.54, "HISS": 0.55, "r²SCAN": 0.52}, "absorbed_light_that_frees_the_carrier_eV": {"HISS": 6.5}, "direct_multiphonon_cross_section_at_300_K_cm²": {"HSE06": "under 1e-24", "DD-r²SCAN": "under 1e-24", "HISS": "under 1e-24", "r²SCAN": "under 1e-24"}, "in_HSE06": {"coupling_eV_per_u½Å": 0.023, "coupling_taken_at": "La_Hf–Mg_Hf(0)", "Sommerfeld_factor_at_300_K": 1.0}}, "hole_capture": {"reaction": "La_Hf–Mg_Hf(-1) + h⁺ → La_Hf–Mg_Hf(0)", "centre": "attractive", "energy_released_eV": {"HSE06": 1.26, "DD-r²SCAN": 1.65, "HISS": 1.74, "r²SCAN": 0.49}, "barrier_rests_on_an_extended_curve_in": "HSE06, DD-r²SCAN, HISS and r²SCAN", "barrier_on_the_curves_eV": {"HSE06": 0.01, "DD-r²SCAN": 0.0, "HISS": 0.0, "r²SCAN": 0.06}, "Marcus's_barrier_eV": {"HSE06": 0.01, "DD-r²SCAN": 0.0, "HISS": 0.0, "r²SCAN": 0.08}, "emitted_light_eV": {"HISS": 0.07}, "absorbed_light_that_frees_the_carrier_eV": {"HSE06": 2.83, "DD-r²SCAN": 3.28, "HISS": 3.45, "r²SCAN": 1.75}, "doubts_on_the_cross_section": "A value over 1.4e-14 cm² passes what s-wave scattering allows at 300 K, so it only shows that the capture is very fast.", "direct_multiphonon_cross_section_at_300_K_cm²": {"HSE06": 7.5e-13, "DD-r²SCAN": 8.3e-13, "HISS": 9.6e-13, "r²SCAN": 9.1e-14}, "its_range_among_the_hybrids_in_decades": 0.1, "in_HSE06": {"coupling_eV_per_u½Å": 0.033, "coupling_taken_at": "La_Hf–Mg_Hf(0)", "Sommerfeld_factor_at_300_K": 15.0, "coefficient_at_300_K_cm³_per_s": 5e-06, "cross_section_cm²": {"150 K": 1.7e-12, "450 K": 4.4e-13}, "its_activation_energy_near_300_K_eV": -0.03}}, "agreement_between_methods": {"the_level_lies": {"in the gap's lower half": "HSE06, DD-r²SCAN, HISS and r²SCAN"}, "the_lower_barrier_on_the_curves_is": {"the hole's": "HSE06, DD-r²SCAN, HISS and r²SCAN"}, "the_electron's_capture_is": {"inverted": "HSE06, DD-r²SCAN, HISS and r²SCAN"}, "the_hole's_capture_is": {"not inverted": "HSE06 and r²SCAN", "inverted": "DD-r²SCAN and HISS"}, "range_of_λ_among_the_hybrids_as_percent_of_its_mean": 13}, "atoms_in_HSE06": {"orbital_that_takes_the_carrier": "By Löwdin's projections at x = 0.5 and one k-point, which can make like atoms differ, it has 42% on O1 (mostly p), 34% on O2 (mostly p) and 5% on O10 (mostly p), and 2% on the half of the atoms that is furthest from the defect.", "bonds_and_near_distances_that_change_most_Å_from_0_to_-1": ["Hf1–O1 2.955 → 2.422", "O1–La1 2.832 → 2.513", "O2–Mg1 2.392 → 2.112", "Hf2–O2 2.448 → 2.609", "O2–O1 1.301 → 1.461", "Hf1–O12 2.230 → 2.317"], "columns": "atom | place at x = 0, in Å from the defect's middle | move to x = 1, in Å | moments at x = 0 and 1, in μB | Bader charges likewise", "nearest_atoms": ["O1 | -0.17 0.91 0.34 | -0.22 -0.19 -0.36 | 0.49 0.00 | -0.40 -0.80", "La1 | -1.37 -1.66 0.25 | 0.03 0.06 -0.01 | 0.00 0.00 | 2.18 2.18", "Mg1 | 1.84 0.86 -0.18 | -0.18 0.04 -0.03 | 0.01 0.00 | 1.76 1.77", "O2 | -0.02 2.18 0.56 | 0.01 -0.10 -0.20 | 0.37 0.00 | -0.49 -0.79", "O3 | 3.10 2.10 -1.16 | -0.03 0.01 0.00 | 0.00 0.00 | -1.46 -1.45", "O4 | 2.56 -0.64 -1.34 | -0.03 0.01 0.01 | 0.00 0.00 | -1.45 -1.44", "O5 | 2.18 -0.54 1.32 | -0.04 0.01 0.01 | 0.00 0.00 | -1.44 -1.43", "O6 | 2.51 2.05 1.50 | 0.01 0.01 0.01 | 0.00 0.00 | -1.44 -1.43", "O7 | 0.57 -2.64 0.58 | -0.03 -0.05 0.03 | 0.00 0.00 | -1.36 -1.36", "O8 | 0.67 1.57 -1.96 | 0.08 0.00 -0.21 | 0.03 0.00 | -1.38 -1.37", "O9 | -2.23 -3.21 -1.24 | 0.01 0.00 0.01 | 0.00 0.00 | -1.40 -1.40", "Hf1 | -1.05 0.67 -2.47 | 0.04 0.02 0.10 | 0.00 0.00 | 2.73 2.73", "O10 | -0.62 -0.91 2.33 | -0.04 -0.06 0.06 | 0.04 0.00 | -1.33 -1.35", "O11 | -2.52 -0.43 -1.44 | -0.09 -0.02 0.00 | 0.00 0.00 | -1.41 -1.41", "Hf2 | 1.05 3.13 2.54 | -0.01 -0.04 -0.03 | 0.01 0.00 | 2.76 2.75", "O12 | -2.15 -0.50 -4.01 | 0.00 0.00 0.02 | 0.00 0.00 | -1.41 -1.41"]}, "curves_in_HSE06": {"columns": "x | Q in u½Å | the cell's energy in eV above its own minimum, of La_Hf–Mg_Hf(0) | of La_Hf–Mg_Hf(-1). Brackets mark a point that the curve leaves out, as one charge's electrons are changing their state there or before it, and a dash one that wasn't obtained.", "points": ["-1.42 | -5.58 | 2.590 | 6.250", "-1.04 | -4.08 | 1.396 | 4.611", "-0.68 | -2.67 | 0.601 | 3.271", "-0.34 | -1.32 | 0.145 | 2.166", "0.00 | 0.00 | 0.000 | 1.284", "0.25 | 0.98 | 0.078 | 0.759", "0.50 | 1.96 | 0.306 | 0.357", "0.75 | 2.94 | 0.653 | 0.095", "1.00 | 3.92 | (1.010) | 0.000", "1.31 | 5.12 | (1.279) | 0.172", "1.57 | 6.13 | – | 0.636", "1.81 | 7.09 | – | 1.441", "2.04 | 8.00 | – | 2.648"]}, "host_crystal": {"primitive_cell_Å": ["5.1136 0.0000 -0.0068", "0.0000 5.1816 0.0000", "-0.8647 0.0000 5.2237"], "supercell_matrix": [[-1, 2, -1], [1, 2, 1], [2, -1, -1]], "nearest_image_Å": 12.4, "means_over_directions_in_r²SCAN": {"optical_permittivity": 4.55, "static_permittivity": 17.6, "mean_longitudinal_optical_phonon_meV": 83}, "masses_of_one_band_and_valley_in_HSE06": {"electron": {"density_of_states": 1.6, "harmonic_mean": 1.3}, "hole": {"density_of_states": 3.1, "harmonic_mean": 2.7}}}, "notes_on_the_results": {"notes_with_values_in_HSE06_unless_they_name_another_method": ["This La_Hf–Mg_Hf(-1) lies 0.36 eV above the lowest that was found at that charge, and so is metastable. The level between the two charges' lowest states is at 0.90 eV from the valence band's edge."]}, "run_times": ["HSE06 relaxation and search for lower electronic states in our DFT code, 4 runs (144 atoms): 32 to 59 s each on one H100.", "HSE06 in our DFT code: both charges' relaxations, the points of both curves, and the searches for lower electronic states (144 atoms): 284 s on one H100.", "HSE06 relaxation of the perfect supercell, and band edges in the primitive cell, in our DFT code (144 atoms): 19 s on one H200.", "HSE06 electron–phonon couplings with the band edges in our DFT code (144 atoms): 183 s on one H100.", "DD-r²SCAN in our DFT code: both charges' relaxations, the points of both curves, and the searches for lower electronic states (144 atoms): 339 s on one H100.", "DD-r²SCAN relaxation of the perfect supercell, and band edges in the primitive cell, in our DFT code (144 atoms): 17 s on one H200.", "HISS in our DFT code: both charges' relaxations, the points of both curves, and the searches for lower electronic states (144 atoms): 426 s on one H100.", "HISS relaxation of the perfect supercell, and band edges in the primitive cell, in our DFT code (144 atoms): 49 s on one H200.", "r²SCAN in our DFT code: both charges' relaxations, the points of both curves, and the searches for lower electronic states (144 atoms): 1,438 s on 32 vCPUs (AMD EPYC 9755).", "r²SCAN relaxation of the perfect supercell, and band edges in the primitive cell, in our DFT code (144 atoms): 20 s on 32 vCPUs (AMD EPYC)."]}